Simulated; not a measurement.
{"formula": "CdS", "space_group": "P6_3mc", "property": "surface energy and band edges", "of": {"face": "(1 0 -1 0)", "termination": "CdS, with Cd2S2 at 1.20 Å beneath it as cut"}, "method": {"name": "r²SCAN+rVV10 on a slab, with HSE06 for the band edges that are marked so", "program": "dft", "known_error": "In our tests on ten faces, ionisation energies were on average 0.4 eV off in HSE06 and 0.8 in r²SCAN, and up to 1.1 and 1.7 too low (MgO), and seven faces' affinities 0.3 and 0.4 eV off on average, and up to 0.9 and 1.2; the surface energy is untested."}, "notes": ["The band edges are the crystal's own, and leave out the face's states in the gap.", "The cut breaks 7.2 Cd–S (2.53 Å) bonds per nm², for the two new faces together.", "The slab is bare and stoichiometric. A learned potential (PET-OMat) chose its cut and starting positions, from which r²SCAN+rVV10 relaxed it, with its middle held. A reconstruction may have been missed.", "The remaining notes are on the crystal's structure and ground state.", "A crystal with this formula and space group has been made, but this one began from another, predicted structure, and needn't have the same arrangement of atoms.", "The gap in r²SCAN+rVV10 is typically 20 to 30% too narrow, by our tests."], "caution": "Some of these results are doubtful; see the notes after them.", "values": {"surface_energy_J_per_m2": 0.65, "ionisation_energy_eV": 6.39, "electron_affinity_eV": 4.83, "ionisation_energy_hse06_eV": 6.76, "electron_affinity_hse06_eV": 4.58, "gap_at_face_eV": 1.09, "filled_surface_states_above_valence_top_eV": 0.47, "tensile_surface_stress_averaged_over_directions_N_per_m": -0.1, "outer_atoms_move_out_from_slab_middle_A": {"Cd": -0.65, "S": 0.19}}, "measured": ["Measured on CdS (wurtzite, P63mc): electron affinity 4.73 eV.", "Measured on CdS (phase not stated): ionisation energy 7.26 eV (photothreshold)."], "structure": {"cell": {"a": 4.141, "c": 13.489}, "sites": [["Cd", "2a", 0, 0, 0], ["Cd", "2b", "1/3", "2/3", 0.2502], ["S", "2a", 0, 0, 0.188], ["S", "2b", "1/3", "2/3", 0.4382]], "relaxed_in": "r²SCAN+rVV10", "starting_structure": "a calculated one from the Alexandria database", "slab": {"atoms": 40, "thickness_A": 17.9, "surface_cell": {"a": 4.14, "b": 13.49, "gamma": 90.0}}}, "ground_state": {"method": "r²SCAN+rVV10", "program": "dft", "energy_above_hull_meV_per_atom": 0, "magnetic_order": "none"}, "notes_on_the_results": {"notes": ["The surface stress isn't converged with thickness: a thinner slab gives 0.1 N/m.", "Another cut of this face gives 0.7 J/m²."]}, "run_times": {"this_property": ["The learned potential PET-OMat, first guess at the structure, which DFT may not use (8 atoms): 11 s on 4 vCPUs (AMD EPYC).", "The learned potential PET-OMat, screening and relaxations of candidate slabs, 3 runs (at most 128 atoms): from 44 s (1 face) to 6.5 min (14 faces) on 16 vCPUs, summing to 8.3 min.", "r²SCAN+rVV10 relaxation in a fixed cell, 9 runs (cell with vacuum): from 30 s (24 atoms, 8 k-points, 5 steps) to 1.9 min (40 atoms, 27 k-points, 3 steps) on 16 vCPUs (AMD EPYC), summing to 8.4 min.", "r²SCAN+rVV10 single point, 13 runs: from 18 s (24 atoms, 10 k-points, cell with vacuum) to 4.6 min (80 atoms, 28 k-points, cell with vacuum) on 16 vCPUs (AMD EPYC), summing to 17 min.", "r²SCAN+rVV10 single point, 9 runs: from 10 s (8 atoms, 72 k-points) to 58 s (24 atoms, 10 k-points, cell with vacuum) on 4 vCPUs (AMD EPYC), summing to 4.1 min.", "r²SCAN+rVV10 single point with band energies, 4 runs (cell with vacuum): from 78 s (40 atoms, 10 k-points, bands at 21 k-points) to 3.1 min (40 atoms, 56 k-points, bands at 24 k-points) on 16 vCPUs (AMD EPYC), summing to 8.3 min.", "r²SCAN+rVV10 single point with band energies, 2 runs (8 atoms, bands at 1 k-point): 8 s (72 k-points) and 8 s (50 k-points) on 4 vCPUs (AMD EPYC).", "HSE06 single point (8 atoms, 72 k-points): 14 s on 16 vCPUs (AMD EPYC).", "HSE06 single point, 4 runs (cell with vacuum): from 3.1 min (24 atoms, 3 k-points) to 14 min (24 atoms, 10 k-points) on 16 vCPUs (AMD EPYC), summing to 27 min.", "Together these used 19 vCPU-hours.", "These runs were for 5 cuts of its faces together."]}}